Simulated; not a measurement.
{"formula": "LaHgGe", "space_group": "C2/m", "property": "plasma frequency and Fermi velocity", "method": {"name": "r²SCAN", "program": "The DFT code and BoltzTraP2 26.3.1", "known_error": "In our tests on 28 metals, its plasma frequencies missed the measured ones by 13% in the median and were mostly too high, most of all in the magnets Fe and FeSn, at 1.7 and 2.6 times the measured."}, "notes": ["BoltzTraP2 interpolated the bands from 1020 irreducible k-points. The sums over the Fermi surface are at 300 K, without spin–orbit coupling. The plasma frequency is Drude's, unscreened. All electrons are taken to have one mean free path λ, which isn't calculated. Correlations that make electrons heavier are left out."], "structure": {"cell": {"a": 16.899, "b": 4.593, "c": 4.123, "beta": 103.28}, "sites": [["La", "4i", 0.1022, 0, 0.3457], ["Hg", "4i", 0.2822, 0, 0.1983], ["Ge", "4i", 0.4522, 0, 0.2092]], "relaxed_in": "r²SCAN", "starting_structure": "a calculated one from the Alexandria database"}, "values": {"plasma_frequency_eV": 3.06, "rms_fermi_velocity_1e5_m_per_s": 4.51, "resistivity_times_mean_free_path_1e-16_ohm_m2": 24.8, "lowest_plasma_frequency_eV": 2.44, "highest_plasma_frequency_eV": 3.61, "resistivity_times_mean_free_path_along_best_axis_1e-16_ohm_m2": 18.1, "resistivity_times_mean_free_path_along_worst_axis_1e-16_ohm_m2": 34.9}, "ground_state": {"method": "r²SCAN", "program": "dft", "energy_above_hull_meV_per_atom": 0, "magnetic_order": "none"}, "notes_on_the_results": {"notes": ["The plasma frequency is 3.61 eV at 5° from c, 3.02 along b and 2.44 at 5° from the normal to the bc plane, with a root mean square of 3.06. On their own k-mesh, these sums have 0.46 states per eV and atom at the Fermi level.", "The resistivity times λ is 18.1 × 10⁻¹⁶ Ω m² at 3° from c, 26.9 along b and 34.9 at 3° from the normal to the bc plane, with a harmonic mean of 24.8."]}, "run_times": {"this_property": ["r²SCAN single point with band energies, 5 runs (6 atoms, 320 k-points): from 11 s (bands at 320 k-points) to 24 s (bands at 1,020 k-points) on 16 vCPUs, summing to 84 s.", "BoltzTraP2, band interpolation and Boltzmann transport, 3 runs (6 atoms, 4 bands): from 3 s (138 irreducible k-points) to 8 s (1,020 irreducible k-points) on 4 vCPUs (AMD EPYC), summing to 15 s.", "Together these used 23 vCPU-minutes."]}}